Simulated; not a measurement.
{"formula": "Cs2NaAlH6", "space_group": "Fm-3m", "property": "relaxed structure and formation energy", "method": {"name": "r²SCAN", "program": "dft", "known_error": "On compounds other than oxides and halides in our tests, it missed measured formation enthalpies by 0.06 eV per atom and volumes by 1.6% on average. Its competing phases and elements may have used any of our builds. Put on one zero, their energies agreed within 0.13 meV per atom in nine of ten, but about one magnetic run in fifty ended in another state."}, "notes": ["A learned potential took the relaxation's first steps, and DFT finished it. No distortion of lower symmetry was looked for, except any that an order of spins or orbitals brings, so the crystal may be unstable against one.", "The hull is built from a list of measured and predicted phases of these elements, in the same method. Most of those were relaxed by a learned potential and then loosely by DFT, which in a few left the potential's cell as it was.", "The formation energy leaves out zero-point energy, which matters with so much hydrogen.", "The formation energy is relative to bcc Cs, bcc Na, fcc Al and H₂ molecules.", "The relaxed crystal is itself among the listed phases, one from the Materials Project.", "The gap in r²SCAN is typically 20 to 30% too narrow, by our tests."], "values": {"formation_energy_eV_per_atom": -0.327, "energy_above_hull_meV_per_atom": 10, "cohesive_energy_eV_per_atom": 2.33, "band_gap_eV": 2.74, "gap_is_direct": false, "least_direct_gap_eV": 3.15, "density_g_per_cm3": 3.37, "volume_Å3_per_atom": 15.86, "magnetic_order": "none", "dimensions_of_bonding": 3, "is_polar": false, "nearest_neighbours_Å": {"Al–H": 1.79, "Na–H": 2.51, "Cs–H": 3.06}, "neighbours": {"Cs": "12 H at 3.06 Å [distorted CsH₁₂ cuboctahedron]", "Na": "6 H at 2.51 Å [NaH₆ octahedron]", "Al": "6 H at 1.79 Å [AlH₆ octahedron]", "H": "1 Al at 1.79 Å, 1 Na at 2.51 Å and 4 Cs at 3.06 Å"}, "shortest_distances_of_other_pairs_Å": {"Cs–Na": 3.72, "Cs–Al": 3.72}, "lowest_mixture_of_other_formulas": [{"formula": "Cs2AlH5", "space_group": "Pmn2_1", "share_of_atoms": 0.8, "formation_energy_eV_per_atom": -0.328, "structure_is_by_analogy": true}, {"formula": "NaH", "space_group": "Fm-3m", "share_of_atoms": 0.2, "formation_energy_eV_per_atom": -0.288, "structure_is_from": "the Materials Project"}], "energy_above_that_mixture_meV_per_atom": -7}, "structure": {"cell": {"a": 8.592}, "sites": [["Cs", "8c", 0.25, 0.25, 0.25], ["Na", "4a", 0, 0, 0], ["Al", "4b", 0.5, 0.5, 0.5], ["H", "24e", 0.2916, 0, 0]], "relaxed_in": "r²SCAN", "before_relaxation": {"source": "a calculated one from the Materials Project", "space_group": "Fm-3m", "cell": {"a": 8.626}, "sites": [["Cs", "8c", 0.25, 0.25, 0.25], ["Na", "4a", 0, 0, 0], ["Al", "4b", 0.5, 0.5, 0.5], ["H", "24e", 0.2912, 0, 0]]}}, "notes_on_the_results": {"notes": ["Through its 6 H, Na shares corners with 6 Al. Through its 6 H, Al shares corners with 6 Na. That count leaves out Cs.", "The crystal lies 10 meV per atom above another structure of this formula, one built by analogy with a form of Cs₂NaAlF₆, in space group R-3m. That structure has a formation energy of −0.337 eV per atom and 16.3 Å³ per atom, and is listed with 20 atoms in its primitive cell. On its own mesh of k-points, that structure's gap is 3.1 eV in r²SCAN.", "No moments survive from a start with parallel spins.", "The band gap is indirect, from X to Γ. The least direct gap lies at Γ."]}, "run_times": {"relaxation_and_ground_state": ["r²SCAN single point, 2 runs (10 atoms): 9 s (4×4×4 k-mesh, spin-polarised) and 11 s (6×6×6 k-mesh) on 4 vCPUs (Intel Xeon).", "r²SCAN relaxation (10 atoms, 4×4×4 k-mesh, 4 steps): 10 s on 4 vCPUs (Intel Xeon).", "r²SCAN single point with band energies, 3 runs (10 atoms, 4×4×4 k-mesh): from 6 s (bands at 11 k-points) to 8 s (bands at 6 k-points) on 4 vCPUs (Intel Xeon), summing to 21 s.", "Together these used 3.4 vCPU-minutes."]}}